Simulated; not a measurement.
{"formula": "BaSnS2", "space_group": "Pm", "property": "electric field gradients and quadrupole couplings", "method": {"name": "r²SCAN+rVV10", "program": "dft", "known_error": "In our tests on 74 crystals, 83 quadrupole couplings of various elements lay typically 10% from the measured ones, and within 25% four times in five, though small ones can be far off."}, "notes": ["The gradients are for atoms at rest. Vzz is the tensor's principal value of largest size. A coupling is the size of eQVzz/h, for the isotope's tabulated quadrupole moment Q (Stone, IAEA, INDC(NDS)-0833, 2021). A site's number counts its element's sites in the structure's order.", "Spin–orbit coupling is left out, which can move the gradients at and beside Sn. In our tests it moved some heavy elements' by next to nothing, and Bi's in Bi₂Se₃ by over half."], "caution": "Some of these results are doubtful; see the notes after them.", "structure": {"cell": {"a": 4.353, "b": 4.347, "c": 6.107, "beta": 105.54}, "sites": [["Ba", "1a", 0, 0, 0], ["Sn", "1b", 0.3706, 0.5, 0.4716], ["S", "1a", 0.7244, 0, 0.4508], ["S", "1b", 0.4631, 0.5, 0.8879]], "relaxed_in": "r²SCAN+rVV10", "starting_structure": "a calculated one from the Alexandria database"}, "values": {"sites": {"Ba": {"Vzz_1e21_V_per_m2": 4.9, "asymmetry": 0.89, "isotope": "137Ba", "quadrupole_coupling_size_MHz": 28.0, "highest_NQR_line_MHz": 15.7}, "Sn": {"Vzz_1e21_V_per_m2": -23.0, "asymmetry": 0.17}, "S1": {"Vzz_1e21_V_per_m2": -8.94, "asymmetry": 0.72, "Vzz_axis": "at 88° to its shortest bond (to Sn)", "isotope": "33S", "quadrupole_coupling_size_MHz": 15.0, "highest_NQR_line_MHz": 8.12}, "S2": {"Vzz_1e21_V_per_m2": 9.69, "asymmetry": 0.14, "Vzz_axis": "towards a neighbouring Sn", "isotope": "33S", "quadrupole_coupling_size_MHz": 16.3, "highest_NQR_line_MHz": 8.16}}}, "ground_state": {"method": "r²SCAN+rVV10", "program": "dft", "energy_above_hull_meV_per_atom": 8, "magnetic_order": "none"}, "notes_on_the_results": {"notes": ["By Löwdin's projections, S1's p orbital along the axis of Vzz holds 1.71 electrons, and the two across it 1.49 each on average; S2's p orbital along the axis of Vzz holds 1.40 electrons, and the two across it 1.66 each on average. These counts move charge from anions to cations, so they compare only between sites with like neighbours, and to about 0.03 electron. In our tests such counts followed large changes of a gradient, but not always those of about 10%.", "Where the asymmetry is near 1, Vzz's sign and axis say little.", "The remaining notes are on the crystal's structure and ground state.", "The crystal lies 8 meV per atom above another structure of this formula, a measured one (COD 2106986) in space group P2_1/c.", "At its size, the gap in r²SCAN+rVV10 is typically 20 to 40% too narrow, by our tests, and can be under half the real one."]}, "run_times": {"this_property": ["r²SCAN+rVV10 single point with electric field gradients (4 atoms, 336 k-points): 13 s on 4 vCPUs (AMD EPYC).", "r²SCAN+rVV10 single point (4 atoms, 336 k-points): 15 s on 4 vCPUs (AMD EPYC).", "Together these used 1.9 vCPU-minutes."]}}